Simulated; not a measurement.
{"formula": "Dy2MoO6", "space_group": "C2/c", "property": "band gap", "method": {"name": "HSE06, without phonons or spin–orbit coupling", "program": "our DFT code", "known_error": "In our tests on 25 oxides of early transition metals to which it gave 2 to 4 eV, HSE06 missed the measured gap, mostly an edge of absorption, by 0.4 eV on average, and was usually too wide."}, "notes": ["Real 4f levels can lie within the gap, and absorb light below it.", "Coordinates of k are in the reciprocal axes of the conventional cell.", "The remaining notes are on the crystal's structure and ground state.", "Dy is calculated as trivalent, with its 4f electrons held in the core, so their moment and levels are left out. Its PAW file is pslibrary's, regenerated with an added f projector that was set by agreement with VASP."], "caution": "The crystal's structure or ground state is in some doubt; see the notes after the results.", "values": {"band_gap_eV": 3.35, "gap_type": "direct", "valence_top_at": "zone-boundary point k = (1, 0, 0)", "conduction_bottom_at": "zone-boundary point k = (1, 0, 0)", "least_direct_gap_eV": 3.35}, "structure": {"cell": {"a": 16.34, "b": 11.014, "c": 5.34, "beta": 108.3}, "sites": [["Dy", "4e", 0, 0.1078, 0.25], ["Dy", "4e", 0, 0.6355, 0.25], ["Dy", "8f", 0.168, 0.1165, 0.8791], ["Mo", "8f", 0.1545, 0.3591, 0.4383], ["O", "8f", 0.0725, 0.2357, 0.5832], ["O", "8f", 0.08, 0.4684, 0.4855], ["O", "8f", 0.0916, 0.0182, 0.0792], ["O", "8f", 0.1057, 0.2796, 0.1313], ["O", "8f", 0.2283, 0.2965, 0.7404], ["O", "8f", 0.2356, 0.4478, 0.3617]], "relaxed_in": "r²SCAN", "starting_structure": "a measured one from the Crystallography Open Database"}, "ground_state": {"method": "r²SCAN", "program": "our DFT code", "energy_above_hull_meV_per_atom": 0, "band_gap_eV": 2.32, "magnetic_order_without_4f_moments": "none"}, "notes_on_the_results": {"notes": ["The valence bands are as high at Γ, to within 0.01 eV.", "The remaining notes are on the crystal's structure and ground state.", "Learned potentials relaxed some other structures of this formula and put them higher, and DFT didn't calculate them, so one may still be lower."]}, "run_times": {"this_property": ["Our DFT code, HSE06 single point with band energies (36 atoms, 24 k-points, bands at 3 k-points): 6.7 min on 16 vCPUs (AMD EPYC)."]}}